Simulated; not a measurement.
{"formula": "Ce3BeCrS7", "space_group": "P6_3", "property": "band gap", "method": {"name": "HSE06, without phonons or spin–orbit coupling", "program": "dft", "known_error": "In our tests on 44 magnetic insulators of 3d metals, HSE06 missed the measured gap, mostly an edge of absorption, by 0.7 eV on average, and was usually too wide."}, "notes": ["The least direct gap is taken within one spin.", "HSE06's band edges were sought on its k-mesh, at points where the ground state's bands lie at or near their edges, and where its own levels pointed to a narrower gap. So a place that symmetry doesn't fix is usually taken from those bands, and is only rough.", "HSE06 can open a false gap in a magnetic chalcogenide, pnictide or intermetallic compound of V, Cr, Fe, Co or Ni that is really a metal, or make a real gap far too wide: in one of our tests three times the measured one.", "Coordinates of k are in the reciprocal axes of the conventional cell.", "The remaining notes are on the crystal's structure and ground state.", "r²SCAN leaves the 4f electron of trivalent Ce at the Fermi level, which can make an insulator a metal. A partly filled 4f shell has several states in r²SCAN, and a calculation can end in one that is up to 0.1 eV per atom above the lowest.", "r²SCAN can choose the wrong magnetic order, or give one to a crystal that really has none."], "caution": "The crystal's structure or ground state is in some doubt; see the notes after the results.", "structure": {"cell": {"a": 10.032, "c": 5.989}, "sites": [["Ce", "6c", 0.1442, 0.3905, 0], ["Be", "2b", "1/3", "2/3", 0.4126], ["Cr", "2a", 0, 0, 0.309], ["S", "2b", "1/3", "2/3", 0.7639], ["S", "6c", 0.0829, 0.2185, 0.5622], ["S", "6c", 0.1093, 0.5889, 0.2836]], "relaxed_in": "r²SCAN", "starting_structure": "a calculated one from the Materials Project"}, "values": {"band_gap_eV": 2.09, "gap_type": "between opposite spins", "valence_top_at": "Γ", "conduction_bottom_at": "near k = (0.02, 0, 0.1)", "least_direct_gap_eV": 2.12, "least_direct_gap_at": "Γ"}, "ground_state": {"method": "r²SCAN", "program": "dft", "energy_above_hull_meV_per_atom": 23, "band_gap_eV": 0.28, "magnetic_order": "ferrimagnetic", "kind_of_order_is_decided_in_this_method": false}, "notes_on_the_results": {"notes": ["The valence top is in the minority spin, and the conduction bottom in the other.", "At their nearest, the two edges' k-points lie 0.11 Å⁻¹ apart.", "The remaining notes are on the crystal's structure and ground state.", "The magnetic order is undecided, since the lowest states are too close to rank with confidence.", "In its magnetic order, a distortion shifts atoms by up to 0.01 Å, which is averaged out in the structure that is given."]}, "run_times": {"this_property": ["HSE06 single point with band energies, with its SCF unconverged, 2 runs (24 atoms, 16 k-points, bands at 3 k-points, spin-polarised): 2.0 to 2.8 min each on 16 vCPUs (AMD EPYC).", "PBEsol+U single point, with its SCF unconverged, 2 runs (24 atoms, 9 k-points, spin-polarised): 6.6 to 8.8 min each on 4 vCPUs (AMD EPYC).", "PBEsol+U single point (24 atoms, 9 k-points, spin-polarised): 9.2 min on 16 vCPUs (AMD EPYC).", "PBEsol+U single point (24 atoms, 9 k-points, spin-polarised): 37 s on 4 vCPUs (AMD EPYC).", "PBEsol+U search for the lowest filling of the orbitals (24 atoms, 9 k-points, spin-polarised, light settings): 7.9 min on 4 vCPUs (AMD EPYC).", "HSE06 single point with band energies (24 atoms, 16 k-points, bands at 3 k-points, spin-polarised): 22 min on 32 vCPUs (AMD EPYC).", "Together these used 17 vCPU-hours."]}}